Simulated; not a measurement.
{"fragment": "SiICH2CHCH2", "formula": "SiC3H5I", "face": "CoSi₂(111)", "about": "Part of a network of reactions for the thermal atomic layer deposition of CoSi2 on itself. The slab was cut from the crystal at rev-vdW-DF2's lattice (a = 5.349 Å), and is 10.7 Å thick, with its lowest 50% of atoms held and Si outermost. In rev-vdW-DF2 it had the lowest surface energy of 18 endings of 9 low-index faces that aren't polar, each in its smallest cell, at chemical potentials midway between those of the film's equilibria with its two neighbouring solids. In rev-vdW-DF2's tests of this slab with Cl, CO and an adatom, a finer k-mesh than the energies' moved an energy of adsorption by up to 0.02 eV (1.6%), a wider cell (where the site was the same) by 0.01 eV (1.2%), and more held layers by 0.09 eV (7.5%), where the percentages are of those energies' mean size.", "method": "Plane-wave PAW DFT. rev-vdW-DF2 made the structures and vibrations, from starts that learned potentials proposed, and r²SCAN+rVV10, optB88-vdW and RPBE are single points on those structures. optB88-vdW is close kin to rev-vdW-DF2, so their agreement shows little, and RPBE has no dispersion, so it binds large fragments too weakly. A star marks what is adsorbed. Each fragment is alone in its cell on a clean face, where a film that grows is crowded and rough. Energies are electronic, with no zero-point energy unless they say so. The slab is Co36Si72, with its lowest 54 atoms held, in a cell of 1.12 nm² by 27.5 Å, with a dipole correction. Its k-mesh is 2×2 shifted for structures and 3×3 shifted for energies, which are extrapolated from a Gaussian smearing of 0.2 eV. Each energy had a search for lower electronic states. rev-vdW-DF2's also tested for a magnet, and the other methods have spin only where it found one. Free molecules and solids were relaxed in rev-vdW-DF2 too, in cells and meshes of their own, and each method has one cutoff for them and the slab. Atoms count as bonded within 1.22 times the sum of their covalent radii plus 0.1 Å, and hollows of different stacking aren't told apart. Wavenumbers are with the slab held still, so by the reduced mass the stretch of a bond to one of its atoms is too low, by up to about half where that atom is much the lighter.", "search": "The learned potential PET-MAD relaxed 112 starts, which were made by docking it at random sites. It then tried 96 changes to the lowest. Another learned potential relaxed 144 more starts. DFT relaxed 5 of the proposed structures.", "known_errors": ["Against 9 binding energies of H, O and small molecules on Ru, Rh and Ir, derived from measurements, the mean absolute error was 0.33 eV (29% of the mean size) in rev-vdW-DF2, 0.49 (43%) in r²SCAN+rVV10, 0.33 (29%) in optB88-vdW and 0.29 (25%) in RPBE. In rev-vdW-DF2, all of them were too strong. RPBE's error is mostly that of NH₃ and two alkanes, which it binds too weakly or not at all. In rev-vdW-DF2, 7 differences between them of over 0.2 eV (0.61 on average) were 25% off, and 100% had the right sign. So rev-vdW-DF2 missed our pass mark (0.2 eV and 25%, with differences under 50% off and 85% right in sign). Trends between faces are barely tested. No measured case had a halogen, a precursor or a large ligand, or was on Mo or a compound.", "A random 75 early fragments were searched again, about three times as hard and from another seed. In rev-vdW-DF2 that found a state over 0.1 eV lower (3% of a mean formation energy) in 6 of them, by at most 0.8 eV. The larger ones among them had had about 50 to 65 starts on PET-MAD, where later ones have 112."], "first_starts_that_became_something_else_on_PET-MAD": {"SiCH2CHCH2* + I*": 14, "cyclo[CH(CH2)CH2SiI]*": 8, "[I][Si]12[CH2][CH]1[CH2]2*": 2, "SiICH(CH2)2*": 1, "others": 2}, "formation_energy_eV": {"reaction": "3 CH4(g) + SiH4(g) + HI(g) → SiICH2CHCH2* + 6 H2(g)", "rev-vdW-DF2": 0.86, "r²SCAN+rVV10": 0.85, "optB88-vdW": 0.97, "RPBE": 2.49, "range": "1.64 eV, 127% of their mean size (0.12 eV without RPBE)", "signs": "agree"}, "in_rev-vdW-DF2": {"bonded": "C to 1 Co and 1 Si; C to 1 Si; Si to 1 Co and 1 Si", "bonds_to_the_slab_Å": {"C1–Si(s)": [2.15], "C1–Co(s)": [2.21], "C4–Si(s)": [1.96], "Si9–Co(s)": [2.24], "Si9–Si(s)": [2.37]}, "own_bonds_Å": {"C1–C4": 1.55, "C4–C6": 1.53, "C6–Si9": 1.91, "Si9–I10": 2.51}, "bader_charge_e": -0.83, "bader_charges_e": {"C1": -0.47, "C4": -0.53, "C6": -0.65, "Si9": 1.17, "I10": -0.49}, "work_function_eV": {"clean": 5.15, "with_it": 4.68}, "d_band_centre_of_the_bonded_atoms_when_clean_eV": -1.26, "largest_move_of_a_slab_atom_Å": 0.16, "poses_and_their_eV_above_it_on_the_structures_mesh": [["C to 1 Co and 1 Si; C to 1 Si; Si to 1 Co and 1 Si", 0.0], ["C to 1 Co and 1 Si; C to 1 Si; Si to 1 Co and 1 Si", 0.02], ["C to 1 Co and 1 Si (×2); Si to 1 Co and 2 Si", 0.02], ["C to 1 Si (×2); Si to 1 Co and 1 Si", 0.03], ["C to 1 Co and 1 Si; C to 1 Si; Si to 1 Co and 2 Si", 0.13]], "structure_Å": "C1 0.00 0.00 1.49; H2 -1.02 -0.03 1.95; H3 0.58 -0.79 2.00; C4 0.56 1.42 1.77; H5 1.57 1.32 2.19; C6 -0.34 2.29 2.66; H7 0.26 3.08 3.15; H8 -0.83 1.71 3.47; Si9 -1.61 3.25 1.61; I10 -2.69 4.85 3.21; Co(s) 0.71 0.10 -0.60; Si(s) -1.21 -0.92 -0.02; Si(s) 0.77 2.36 0.06; Co(s) -1.12 3.49 -0.57; Si(s) -3.16 2.27 0.11"}, "run_times": ["a search for a fragment's poses with the learned potential PET-MAD (118 atoms): 1,161 s on 16 vCPUs (AMD EPYC).", "relaxations with a learned potential, and not DFT (118 atoms): 12 s on one shared H100.", "rev-vdW-DF2 relaxation of a slab, 6 runs (108 to 118 atoms): 32 to 194 s each on 16 vCPUs (AMD EPYC).", "rev-vdW-DF2 single point on a slab, with a search for lower electronic states, 4 runs (108 to 118 atoms): 19 to 500 s each on 16 vCPUs (AMD EPYC).", "r²SCAN+rVV10 single point on a slab, with a search for lower electronic states, 2 runs (108 to 118 atoms): 115 to 276 s each on 16 vCPUs (AMD EPYC, Intel Xeon).", "optB88-vdW single point on a slab, with a search for lower electronic states, 2 runs (108 to 118 atoms): 45 to 107 s each on 16 vCPUs (AMD EPYC, Intel Xeon).", "RPBE single point on a slab, with a search for lower electronic states, 2 runs (108 to 118 atoms): 34 to 65 s each on 16 vCPUs (AMD EPYC).", "rev-vdW-DF2 force constants of an adsorbate by finite differences in the DFT code, 2 runs (118 atoms): 649 to 1,185 s each on 16 vCPUs (AMD EPYC)."]}